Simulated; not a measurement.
{"formula": "Li4ZnNpO6", "space_group": "C2", "property": "magnetic ground state among collinear orders", "method": {"name": "r²SCAN", "program": "dft", "known_error": "On compounds of Ce, Yb and the actinides in our tests, it told rightly whether a magnet has a net moment or is an antiferromagnet in 29 of 41, and gave moments to 30 of 43 that have no magnetic order."}, "notes": ["The moments are spins alone, and a site's is that within a sphere whose radius is about 0.4 of its atom's shortest bond.", "A label such as O1 counts that element's sites, in the structure's order.", "The values with spin–orbit coupling rest on a further run, with no atom moved and the spins started along c. All the others leave it out. A small change in an actinide's spin doesn't show that the coupling matters little.", "A partly filled 5f shell has several states in r²SCAN, and a calculation can end in one that is up to 0.1 eV per atom above the lowest, with another gap and another ranking of the magnetic orders.", "The moments on neptunium are the spins alone, without the orbital moment, which opposes the spin and is usually as large or larger. The real moments on neptunium, and their order, may be quite different, or they may vanish.", "r²SCAN puts the filled 5f levels of neptunium too high and the empty ones too low, so the real gap may be much wider than r²SCAN's, as it was by 1.5 to 2 eV in our tests of three dioxides.", "With spin–orbit coupling a gap in r²SCAN is usually too narrow, so it needn't be nearer the real one than the gap without."], "caution": "Some of these results are doubtful; see the notes after them.", "values": {"magnetic_order": "ferromagnetic", "kind_of_order_is_decided_in_this_method": false, "net_moment_μB_per_formula_unit": 1.0, "magnetisation_T": 0.099, "site_moments_μB": {"Np": 1.0, "O1": -0.04, "O2": -0.04, "O3": -0.04}, "with_spin_orbit": {"sizes_of_spin_moments_μB": {"Np": 0.94}, "net_spin_moment_μB_per_formula_unit": 0.95}, "without_it_on_the_same_k_points": {"sizes_of_spin_moments_μB": {"Np": 1.0}, "net_spin_moment_μB_per_formula_unit": 1.0}, "list_of_orders": [{"order": "parallel spins", "energy_meV_per_magnetic_atom": 0}, {"order": "spins opposed in all of the Np–Np pairs at 5.19 Å, none at 5.22 Å and none at 5.27 Å", "energy_meV_per_magnetic_atom": 0.0}, {"order": "spins opposed in none of the Np–Np pairs at 5.19 Å, none at 5.22 Å and all at 5.27 Å", "energy_meV_per_magnetic_atom": 0.3}, {"order": "spins opposed in none of the Np–Np pairs at 5.19 Å, all at 5.22 Å and half at 5.27 Å", "energy_meV_per_magnetic_atom": 0.4}]}, "structure": {"cell": {"a": 5.222, "b": 9.153, "c": 5.192, "beta": 108.57}, "sites": [["Li", "2a", 0, 0, 0], ["Li", "2a", 0, 0.309, 0], ["Li", "2a", 0, 0.6806, 0], ["Li", "2b", 0, 0.1633, 0.5], ["Zn", "2b", 0, 0.8278, 0.5], ["Np", "2b", 0, 0.4963, 0.5], ["O", "4c", 0.2456, 0.495, 0.2658], ["O", "4c", 0.2379, 0.6593, 0.7429], ["O", "4c", 0.2441, 0.3361, 0.7427]], "relaxed_in": "r²SCAN", "starting_structure": "a calculated one from the Open Quantum Materials Database"}, "ground_state": {"method": "r²SCAN", "program": "dft", "energy_above_hull_meV_per_atom": 41}, "notes_on_the_results": {"notes": ["By their coarse meshes of k-points, the list's energies can be several meV off.", "The lowest orders that were compared lie within 1 meV per magnetic atom of each other, so in this method the crystal would order only below about 10 K, if at all, unless other pairs of spins couple more strongly.", "The magnetic order is undecided, since the lowest states are too close to rank with confidence. One of them has opposed spins and no net moment, and the values are for another.", "This is the lowest state found from seven collinear starts. The list's distances and energies, per Np, are from rougher runs with fewer k-points, on the structure relaxed from parallel spins. With the full k-points, and relaxed only where that promised a gain, the best other state lies within 0.1 meV per Np of it. The list leaves out further states, from +0.6 up."]}}